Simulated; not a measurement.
{"formula": "Li2TiSe3", "space_group": "C2/m", "property": "effective masses", "method": {"name": "r²SCAN without spin–orbit coupling or phonons, as the bare bands' conductivity masses, averaged over each edge's carriers at 300 K", "program": "The DFT code and BoltzTraP2 26.3.1", "known_error": "In our tests against HSE06 with spin–orbit coupling, r²SCAN's mean masses were 8% off for the electrons of 12 semiconductors and 13% off for the holes of nine, which were mostly too light."}, "notes": ["A carrier's mass is the harmonic mean over directions.", "The distance to the next band is the least at one k-point, among the states within 0.1 eV of the edge.", "Coordinates of k are in the reciprocal axes of the conventional cell."], "values": {"electron_mass_mₑ": 1.4, "electron_masses_by_direction_mₑ": {"at 9° from the normal to the bc plane": 0.98, "along b": 1.7, "at 9° from c": 1.8}, "electron_density_of_states_mass_mₑ": 2.2, "effective_density_of_conduction_states_at_300_K_per_cm3": 7.9e+19, "conduction_bottom_at": "zone-boundary point k = (0, 1, 0)", "distance_to_the_next_conduction_band_eV": 0.02, "hole_mass_mₑ": 0.48, "hole_masses_by_direction_mₑ": {"at 2° from a": 0.31, "along b": 0.37, "at 2° from the normal to the ab plane": 3.4}, "hole_density_of_states_mass_mₑ": 0.88, "effective_density_of_valence_states_at_300_K_per_cm3": 2.1e+19, "valence_top_at": "Γ", "distance_to_the_next_valence_band_eV": 0.0}, "structure": {"cell": {"a": 6.495, "b": 11.258, "c": 6.652, "beta": 109.18}, "sites": [["Li", "2a", 0, 0, 0], ["Li", "2d", 0, 0.5, 0.5], ["Li", "4g", 0, 0.337, 0], ["Ti", "4h", 0, 0.168, 0.5], ["Se", "4i", 0.2263, 0, 0.7352], ["Se", "8j", 0.2454, 0.1761, 0.2662]], "relaxed_in": "r²SCAN", "starting_structure": "a calculated one from the Alexandria database"}, "ground_state": {"method": "r²SCAN", "program": "dft", "energy_above_hull_meV_per_atom": 0, "magnetic_order": "none"}, "notes_on_the_results": {"notes": ["The remaining notes are on the crystal's structure and ground state.", "At its size, the gap in r²SCAN is typically 20 to 40% too narrow, by our tests, and can be under half the real one."]}, "run_times": {"this_property": ["r²SCAN single point with band energies, 5 runs (12 atoms, 96 k-points): from 5 s (bands at 77 k-points) to 31 s (bands at 301 k-points) on 16 vCPUs, summing to 79 s.", "BoltzTraP2, band interpolation and Boltzmann transport (12 atoms, 7 bands, 604 irreducible k-points): 7 s on 4 vCPUs (Intel Xeon).", "Together these used 22 vCPU-minutes."]}}